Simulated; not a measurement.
{"material": "amorphous SiO₂/largely crystalline HfO₂ with an oxide layer of 75% Zr and 25% Pb", "family": "dipole layers between amorphous silica and largely crystalline hafnia", "design": {"dopant": "Zr", "codopant": "Pb", "share": 25}, "added_cations_1e14_per_cm2": {"Pb": 1.81, "Zr": 5.44}, "method": "Learned potentials made this structure. NEP89 quenched the two films, and PET-MAD relaxed them, and then, with every mass set to 25 u, melted the middle of the stack at 5000 K, held it at 3200 K for 4.5 ps, cooled it to 1400 K in 9 ps and then to 100 K, and relaxed it. r²SCAN at 500 eV (PAW, Γ point, dipole correction) then relaxed it for up to 12 steps, towards 0.12 eV/Å. Atoms tagged 0 stayed where the potentials put them, and those tagged 2 moved as one body. The undoped stacks' and crystalline oxides' values were calculated beforehand in the DFT code, with the same PAW files. A threshold shift is the vacuum step of a blank, which is the same stack with a layer of HfO₂, less this stack's.", "check_against_measurements": "This method missed its check: for six elements, differences between mean shifts were 0.32 V off, where 0.25 was allowed and predicting no change gives 0.44. That supports a large change's direction, and not its size. The other quantities are unchecked. No measured shift was compared for Pb. No measured shift was compared for Zr.", "limits": "There is no silicon channel, gate metal or fixed charge, and the layer was put at the interface by hand. The potentials have no explicit long-range electrostatics. PET-MAD's energies favour large dipoles more than r²SCAN's do, so it probably exaggerates differences between layers. The slab's free faces can set its gap. The melt's height is fixed by an assumed volume for each oxide, which the added thickness mostly repeats.", "note": "This is one small glass. Its step scatters from glass to glass by 0.6 to 1.2 V, depending on the layer, so only the mean of many is a prediction. A state's shares are as the DFT code divides it among the atoms, and another division would give other shares.", "zero_of_the_shifts": "The blank only adds HfO₂ to HfO₂, which should shift nothing, yet its vacuum step lies 0.26 ± 0.05 V from that of the stack with no layer, for an unknown cause. So the zero of these shifts is unsure by about that much, and those from the blank were mostly more negative than the measured ones. This layer's mean shift is negative from the blank and positive from the stack with no layer, so the calculation doesn't show which way it moves a threshold.", "threshold_shift_of_all_cells_V": {"mean": -0.246, "standard_error": 0.059, "cells": 128, "mean_from_the_stack_with_no_layer": 0.019}, "r2SCAN": {"vacuum_step_hafnia_less_silica_eV": -1.473, "slab_gap_eV": 3.95, "highest_filled_state_shares": {"O": 0.75, "Si": 0.02, "Hf": 0.0, "Zr": 0.03, "Pb": 0.19}, "lowest_empty_state_shares": {"O": 0.37, "Si": 0.02, "Hf": 0.01, "Zr": 0.08, "Pb": 0.53}, "threshold_shift_V": 0.059, "largest_force_left_eV_per_angstrom": 0.067, "dopants": {"Pb": {"effective_coordination_number": 2.77, "oxygen_bond_angstrom": 2.274, "share_of_its_oxygens_on_Si": 0.43, "share_of_its_oxygens_on_Hf": 0.14}, "Zr": {"effective_coordination_number": 5.44, "oxygen_bond_angstrom": 2.109, "share_of_its_oxygens_on_Si": 0.33, "share_of_its_oxygens_on_Hf": 0.59}}, "Si_O_Si_bridges": 42, "oxygens_on_one_Si": 12, "O_O_bonds": 0}, "structure_from_the_learned_potentials": {"cell_angstrom": [10.5, 10.5, 29.0], "elements": "O O O O O Si Si O Si Si Si O Si Si O O O Si O Si Si O O Si Si Si O O O O O Si O O O O O O O O Si O O O Si O O O O O O O O Si O O O Si Si O Si Si Si O Si O Si O O O O O Hf O O O Hf O Hf O O O O O O O Hf O O O Hf Hf O O O O Hf O O O O O O Hf Hf O Hf O Hf O O Hf O O Hf Hf O O Hf O Hf O Hf O Hf O Hf O O Hf O Hf O O Hf O O O O O O O Hf Hf O O O O O O O O Zr O Zr O Zr O Zr O Zr O Zr Pb O Pb", "tags": "1010110000001111001011010011000100110011101000010101110010110100101101102112222212121122122122212121111111122221112221122112111222121212212112111111111111111111111111", "positions_angstrom": [[10.477, 7.443, 10.592], [6.463, 9.793, 5.086], [2.68, 6.884, 15.258], [7.145, 3.904, 5.467], [6.452, 5.829, 9.992], [9.342, 0.819, 8.858], [5.062, 9.721, 5.924], [4.737, 3.018, 6.01], [2.286, 0.317, 6.004], [1.471, 7.931, 7.273], [6.609, 5.971, 8.359], [3.157, 4.156, 7.74], [0.955, 6.28, 11.18], [8.795, 5.277, 11.422], [1.425, 8.355, 8.843], [5.225, 5.353, 12.269], [5.326, 6.929, 7.985], [5.747, 4.28, 6.202], [6.886, 9.166, 12.906], [3.699, 2.698, 7.2], [0.554, 8.894, 10.086], [5.353, 3.385, 10.503], [3.79, 0.089, 5.368], [6.121, 4.617, 11.165], [8.681, 3.822, 6.035], [6.807, 9.943, 8.353], [9.992, 10.043, 9.666], [10.455, 8.703, 13.531], [4.597, 8.189, 5.814], [6.177, 4.528, 7.753], [0.676, 4.201, 8.379], [4.209, 2.329, 9.991], [8.748, 3.639, 7.655], [8.982, 10.395, 5.147], [7.743, 5.518, 16.371], [2.438, 9.16, 13.93], [1.889, 9.407, 6.715], [8.011, 6.479, 7.638], [9.763, 2.23, 9.586], [7.71, 0.746, 8.818], [2.152, 4.299, 9.057], [4.516, 2.015, 8.419], [8.188, 6.705, 11.763], [9.978, 0.842, 7.363], [9.97, 1.032, 5.747], [5.452, 10.163, 7.463], [8.366, 7.775, 5.324], [2.728, 3.132, 10.046], [2.732, 6.909, 7.02], [1.383, 9.424, 11.418], [0.962, 0.732, 5.14], [1.689, 5.737, 19.726], [4.139, 1.014, 10.844], [7.997, 6.094, 14.865], [9.45, 2.54, 5.388], [2.49, 1.681, 6.877], [6.772, 1.074, 18.013], [7.912, 9.303, 5.665], [1.402, 8.573, 12.821], [6.666, 9.016, 9.659], [9.066, 6.73, 6.379], [3.226, 8.411, 15.203], [4.341, 6.862, 6.675], [4.889, 5.607, 5.77], [9.74, 8.863, 14.963], [9.337, 5.275, 5.697], [9.713, 3.725, 8.917], [8.664, 7.608, 15.03], [0.046, 7.358, 6.709], [1.966, 5.585, 10.1], [9.126, 4.888, 9.856], [7.828, 9.237, 7.299], [9.609, 9.378, 22.374], [6.88, 3.885, 18.057], [1.81, 3.78, 17.796], [0.221, 0.628, 22.094], [6.94, 7.627, 23.465], [5.789, 2.378, 23.904], [4.349, 2.376, 22.385], [2.981, 9.369, 23.847], [9.342, 9.427, 20.248], [0.536, 5.878, 23.91], [4.174, 2.396, 20.275], [5.789, 5.881, 23.904], [4.448, 7.407, 18.306], [4.406, 4.217, 18.309], [6.941, 4.128, 23.47], [2.979, 5.872, 23.858], [3.72, 9.38, 20.153], [0.222, 4.126, 22.098], [9.606, 2.378, 22.377], [3.075, 7.438, 19.765], [2.944, 0.626, 21.899], [5.469, 4.126, 22.088], [2.98, 2.368, 23.863], [6.868, 2.41, 20.161], [9.607, 5.878, 22.373], [6.362, 7.81, 16.811], [0.537, 2.375, 23.914], [9.801, 2.038, 16.817], [6.159, 10.24, 15.97], [4.238, 0.806, 18.274], [7.601, 4.181, 11.732], [5.492, 2.495, 18.685], [0.103, 6.151, 18.578], [6.934, 6.033, 19.392], [0.026, 9.354, 18.166], [5.47, 7.624, 22.079], [4.352, 5.874, 22.384], [2.946, 7.614, 21.899], [8.228, 2.382, 23.842], [7.95, 7.721, 19.808], [9.341, 5.885, 20.262], [8.965, 5.006, 14.242], [1.689, 7.623, 23.484], [1.687, 4.123, 23.49], [8.197, 4.128, 21.885], [0.227, 9.047, 16.201], [7.969, 0.946, 16.369], [8.196, 0.632, 21.885], [6.938, 0.628, 23.468], [4.116, 5.801, 20.368], [2.892, 0.754, 19.755], [8.228, 9.378, 23.835], [2.938, 4.156, 19.711], [4.713, 5.287, 15.891], [7.918, 0.558, 19.728], [2.944, 4.116, 21.906], [0.538, 9.376, 23.911], [4.354, 9.374, 22.376], [9.39, 2.296, 20.017], [1.689, 0.624, 23.486], [4.697, 8.122, 14.506], [0.225, 7.628, 22.09], [8.05, 4.157, 19.692], [5.789, 9.378, 23.898], [8.229, 5.882, 23.837], [1.335, 7.981, 18.826], [8.199, 7.626, 21.882], [8.933, 0.056, 18.024], [6.714, 9.303, 19.47], [5.467, 0.628, 22.083], [0.337, 2.458, 18.522], [6.73, 8.67, 14.856], [1.773, 7.021, 12.397], [1.716, 2.495, 20.029], [0.662, 3.722, 15.167], [10.445, 5.171, 11.912], [3.468, 9.262, 16.523], [2.904, 4.575, 14.041], [7.764, 2.647, 15.447], [0.491, 5.915, 16.646], [6.528, 7.948, 11.338], [9.244, 7.66, 18.277], [2.067, 4.924, 16.005], [9.606, 4.258, 18.261], [9.192, 3.891, 16.024], [8.586, 10.018, 15.018], [5.857, 5.794, 17.534], [6.591, 6.553, 14.219], [5.193, 9.344, 17.687], [1.194, 0.475, 18.61], [4.47, 5.999, 14.064], [1.334, 3.355, 13.093], [4.663, 8.235, 11.669], [4.558, 10.277, 12.587]]}, "structure_after_r2SCAN": {"cell_angstrom": [10.5, 10.5, 29.0], "elements": "O O O O O Si Si O Si Si Si O Si Si O O O Si O Si Si O O Si Si Si O O O O O Si O O O O O O O O Si O O O Si O O O O O O O O Si O O O Si Si O Si Si Si O Si O Si O O O O O Hf O O O Hf O Hf O O O O O O O Hf O O O Hf Hf O O O O Hf O O O O O O Hf Hf O Hf O Hf O O Hf O O Hf Hf O O Hf O Hf O Hf O Hf O Hf O O Hf O Hf O O Hf O O O O O O O Hf Hf O O O O O O O O Zr O Zr O Zr O Zr O Zr O Zr Pb O Pb", "tags": "1010110000001111001011010011000100110011101000010101110010110100101101102112222212121122122122212121111111122221112221122112111222121212212112111111111111111111111111", "positions_angstrom": [[10.478, 7.434, 10.562], [6.463, 9.793, 5.086], [2.674, 6.797, 15.143], [7.145, 3.904, 5.467], [6.484, 5.808, 9.975], [9.336, 0.817, 8.853], [5.062, 9.721, 5.924], [4.737, 3.018, 6.01], [2.286, 0.317, 6.004], [1.471, 7.931, 7.273], [6.609, 5.971, 8.359], [3.157, 4.156, 7.74], [0.966, 6.274, 11.135], [8.82, 5.239, 11.449], [1.438, 8.353, 8.836], [5.24, 5.377, 12.164], [5.326, 6.929, 7.985], [5.747, 4.28, 6.202], [6.861, 9.103, 12.84], [3.699, 2.698, 7.2], [0.55, 8.889, 10.059], [5.37, 3.351, 10.485], [3.79, 0.089, 5.368], [6.153, 4.582, 11.121], [8.681, 3.822, 6.035], [6.807, 9.943, 8.353], [9.98, 10.033, 9.65], [10.464, 8.642, 13.406], [4.597, 8.189, 5.814], [6.177, 4.528, 7.753], [0.676, 4.201, 8.379], [4.206, 2.316, 9.988], [8.748, 3.639, 7.655], [8.982, 10.395, 5.147], [7.782, 5.392, 16.224], [2.444, 9.125, 13.876], [1.889, 9.407, 6.715], [8.011, 6.479, 7.638], [9.773, 2.222, 9.584], [7.704, 0.75, 8.816], [2.155, 4.295, 9.045], [4.516, 2.015, 8.419], [8.204, 6.667, 11.77], [9.978, 0.842, 7.363], [9.97, 1.032, 5.747], [5.452, 10.163, 7.463], [8.366, 7.775, 5.324], [2.73, 3.131, 10.04], [2.732, 6.909, 7.02], [1.411, 9.421, 11.363], [0.962, 0.732, 5.14], [1.691, 5.575, 19.527], [4.117, 1.013, 10.852], [8.008, 5.994, 14.729], [9.45, 2.54, 5.388], [2.49, 1.681, 6.877], [6.901, 1.078, 17.865], [7.912, 9.303, 5.665], [1.431, 8.545, 12.744], [6.666, 9.002, 9.648], [9.066, 6.73, 6.379], [3.217, 8.328, 15.127], [4.341, 6.862, 6.675], [4.889, 5.607, 5.77], [9.751, 8.751, 14.838], [9.337, 5.275, 5.697], [9.715, 3.716, 8.916], [8.69, 7.495, 14.911], [0.046, 7.358, 6.709], [1.987, 5.59, 10.062], [9.131, 4.866, 9.867], [7.828, 9.237, 7.299], [9.614, 9.242, 22.193], [6.898, 3.791, 17.908], [1.826, 3.61, 17.592], [0.227, 0.492, 21.914], [6.946, 7.491, 23.284], [5.794, 2.242, 23.723], [4.355, 2.24, 22.204], [2.986, 9.233, 23.666], [9.373, 9.29, 20.063], [0.542, 5.742, 23.729], [4.182, 2.27, 20.1], [5.795, 5.745, 23.723], [4.453, 7.237, 18.146], [4.42, 4.078, 18.138], [6.947, 3.992, 23.289], [2.985, 5.736, 23.677], [3.744, 9.229, 19.947], [0.228, 3.99, 21.917], [9.612, 2.242, 22.196], [3.071, 7.282, 19.589], [2.949, 0.49, 21.718], [5.475, 3.99, 21.908], [2.986, 2.232, 23.682], [6.873, 2.312, 20.032], [9.613, 5.742, 22.192], [6.399, 7.68, 16.715], [0.543, 2.239, 23.733], [9.88, 1.93, 16.586], [6.198, 10.124, 15.921], [4.338, 0.668, 18.141], [7.612, 4.138, 11.713], [5.525, 2.383, 18.532], [0.103, 6.005, 18.39], [6.945, 5.92, 19.252], [0.053, 9.214, 18.03], [5.476, 7.488, 21.898], [4.358, 5.738, 22.203], [2.952, 7.478, 21.718], [8.234, 2.246, 23.661], [7.965, 7.603, 19.622], [9.359, 5.758, 20.078], [8.96, 4.916, 14.059], [1.695, 7.487, 23.303], [1.693, 3.987, 23.309], [8.202, 3.992, 21.704], [0.253, 8.911, 16.064], [8.025, 0.866, 16.215], [8.202, 0.496, 21.704], [6.943, 0.492, 23.287], [4.111, 5.656, 20.19], [2.938, 0.617, 19.573], [8.234, 9.242, 23.654], [2.945, 4.01, 19.526], [4.718, 5.183, 15.756], [7.966, 0.471, 19.553], [2.95, 3.98, 21.725], [0.544, 9.24, 23.73], [4.359, 9.238, 22.195], [9.407, 2.153, 19.845], [1.695, 0.488, 23.305], [4.7, 8.061, 14.448], [0.23, 7.492, 21.909], [8.067, 4.039, 19.525], [5.795, 9.242, 23.717], [8.234, 5.746, 23.656], [1.351, 7.806, 18.624], [8.204, 7.49, 21.702], [9.023, -0.009, 17.862], [6.752, 9.208, 19.28], [5.473, 0.492, 21.902], [0.36, 2.293, 18.339], [6.756, 8.583, 14.78], [1.819, 7.006, 12.326], [1.726, 2.351, 19.846], [0.706, 3.594, 14.931], [10.489, 5.151, 11.871], [3.447, 9.153, 16.461], [2.949, 4.506, 13.872], [7.8, 2.564, 15.294], [0.46, 5.716, 16.453], [6.501, 7.874, 11.294], [9.261, 7.53, 18.096], [2.08, 4.78, 15.813], [9.624, 4.1, 18.098], [9.266, 3.784, 15.832], [8.608, 9.908, 14.888], [5.882, 5.649, 17.385], [6.593, 6.478, 14.131], [5.195, 9.168, 17.596], [1.26, 0.32, 18.435], [4.476, 5.954, 13.962], [1.439, 3.257, 12.861], [4.637, 8.195, 11.615], [4.581, 10.223, 12.554]]}, "run_times": ["melt and quench of 2 cells with the learned potential PET-MAD, 64 runs (166 atoms): 2,293 to 5,320 s each on 4 vCPUs (AMD EPYC, Intel Xeon).", "r²SCAN relaxation, 128 runs (166 atoms): 128 to 1,080 s each on 16 vCPUs (AMD EPYC, Intel Xeon).", "HSE06 single point, 4 runs (166 atoms): 468 to 737 s each on 16 vCPUs (AMD EPYC, Intel Xeon)."]}